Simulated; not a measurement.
{"material": "ScPd on β-Ga₂O₃(001)", "family": "contacts to zinc oxide and gallium oxide", "design": {"semiconductor": "beta-Ga2O3", "face": "(001)", "contact": "ScPd"}, "name": "ScPd on β-Ga₂O₃(001)", "semiconductor": "beta-Ga2O3", "semiconductor_face": "(001)", "contact": "ScPd", "contact_structure": "relaxed from COD 1523179", "contact_space_group": "Pm-3m", "spin": "none, so any magnetic order is left out", "terminating_element": null, "segregated_element": null, "method": "Periodic cells of alternating semiconductor and contact, each with two interfaces and its own orientation of the contact, which takes the strain. The learned potential PET-MAD chose each cell's endings and arrangement. The DFT code then relaxed all but the semiconductor's middle in r²SCAN (PAW, 480 eV). A barrier joins r²SCAN's Fermi level to the bulk's HSE06 band edges through the electrostatic potential in that middle. It and the interface energy are means of the cell's two interfaces. The interface energy is against the bulk semiconductor and the strained contact, whose strain energy is the learned potential's, at the chemical potentials given, which are in the middle of any range that is left free, and against the pure element for any added atoms. That with no reservoir has each cell at the potentials that favour it least, of those that the two crystals allow. A relaxation has settled once its forces are under 0.12 eV/Å and the next step promises under 0.03 eV, or once they are under 0.35 eV/Å and two steps have gained under 0.03 eV.", "check_against_measurements": {"summary": "This method failed its comparison with measurements on such contacts. Against published electron barriers of 28 contacts on ZnO and β-Ga₂O₃, it was 0.57 eV off (root mean square), and 0.28 eV too low on average. The difference between two contacts was 0.75 eV off, which is worse than the 0.25 eV of predicting none, as it makes barriers vary with the metal far more than measured ones do. Compounds and interface energies are unchecked. That comparison came before the search was made to favour stoichiometric faces, and a rerun of most of its cases was still worse than predicting none. The calculated gaps of ZnO and β-Ga₂O₃ are only 2.50 and 4.19 eV, against a measured 3.35 (as quoted in Allen's thesis, University of Canterbury, 2008) and 4.88 (as quoted by Mock et al., Physical Review B 96, 245205, 2017), so hole barriers are probably too low. So these values are this method's, and aren't known to be a real contact's.", "properties": {}}, "notes": ["every interface is clean and at 0 K; the search lets the outer 3 to 4 Å of each crystal mix, which for a reactive metal can take up most or all of the contact, as that may be only 11 Å thick", "the search is short and can miss the lowest arrangement, and the barriers have no image lowering or band bending", "the k-mesh is shifted to leave out the zone's centre, so states at a band's very edge aren't sampled; a negative barrier means that the Fermi level lies in the band, and its size is rough", "in choosing the cells, any more or less O than a stoichiometric face has was priced at whichever end of the semiconductor's range of chemical potentials favours it least"], "caution": "Some of these results are doubtful; see the notes after them.", "electron_barrier_eV": -0.06, "hole_barrier_eV": 4.24, "hse06_band_gap_eV": 4.19, "interface_energy_J_per_m2": -2.93, "interface_energy_with_no_reservoir_J_per_m2": -0.7, "values_are": "means over the cells", "cells_without_a_result": 0, "barrier_standard_error_eV": 0.14, "barrier_standard_error_is": "from the 0.27 eV by which such a contact's cells usually scatter", "chemical_potentials_against_the_elements_eV": {"Ga": -2.61, "O": -1.74, "Sc": -0.93, "Pd": -0.93}, "cells": [{"contact_face": "(111)", "contact_strains_percent": [5.1, -5.7], "area_angstrom2": 74.5, "formula": "Ga64O107Pd24Sc27", "electron_barrier_eV": -0.03, "hole_barrier_eV": 4.22, "interface_energy_J_per_m2": -3.34, "k_mesh": [4, 4, 1], "largest_force_eV_per_angstrom": 0.073, "relaxation_settled": true, "thickest_mixed_layer_angstrom": 1.0, "contact_atoms": 51, "contact_atoms_over_3.6_angstrom_from_the_semiconductors": 24, "structure_from_the_learned_potential": {"lattice_angstrom": [[4.557, 6.128, 0.0], [-7.596, 6.128, 0.0], [1.638, 0.881, 36.828]], "species": ["Pd", "Pd", "Pd", "Pd", "Pd", "Pd", "Sc", "Pd", "Pd", "Sc", "O", "Sc", "Sc", "Sc", "O", "Sc", "Sc", "O", "O", "O", "O", "O", "O", "O", "Ga", "Ga", "Ga", "Ga", "O", "O", "O", "O", "Ga", "Ga", "Ga", "Ga", "O", "O", "O", "O", "O", "O", "O", "O", "Ga", "Ga", "Ga", "Ga", "O", "O", "O", "O", "Ga", "Ga", "Ga", "Ga", "O", "O", "O", "O", "O", "O", "O", "O", "Ga", "Ga", "Ga", "Ga", "O", "O", "O", "O", "Ga", "Ga", "Ga", "Ga", "O", "O", "O", "O", "O", "O", "O", "O", "Ga", "Ga", "Ga", "Ga", "O", "O", "O", "O", "Ga", "Ga", "Ga", "Ga", "O", "O", "O", "O", "O", "O", "O", "O", "Ga", "Ga", "Ga", "Ga", "O", "O", "O", "O", "Ga", "Ga", "Ga", "Ga", "O", "O", "O", "O", "O", "O", "O", "O", "Ga", "Ga", "Ga", "Ga", "O", "O", "O", "O", "Ga", "Ga", "Ga", "Ga", "O", "O", "O", "O", "O", "O", "O", "O", "Ga", "Ga", "Ga", "Ga", "O", "O", "O", "O", "Ga", "Ga", "Ga", "Ga", "O", "O", "O", "O", "O", "O", "O", "O", "Ga", "Ga", "Ga", "Ga", "O", "O", "Ga", "O", "Ga", "Ga", "O", "Ga", "O", "O", "O", "O", "O", "O", "O", "O", "Sc", "Sc", "Sc", "Sc", "O", "O", "Sc", "Sc", "Pd", "Pd", "Pd", "Sc", "Pd", "Sc", "Pd", "Pd", "Pd", "Pd", "Sc", "Sc", "Sc", "Sc", "Pd", "Pd", "Pd", "Pd", "Sc", "Sc", "Sc", "Sc", "Pd", "Pd", "Pd", "Pd", "Sc", "Sc", "Sc", "Sc"], "cartesian_positions_angstrom": [[-0.26, 7.566, -15.549], [-4.78, 5.721, -15.342], [-0.707, 2.668, -15.26], [-3.932, 10.232, -15.254], [-1.994, 5.25, -14.77], [2.309, 6.606, -14.436], [1.907, 2.434, -14.191], [-7.079, 6.197, -13.896], [-3.164, 7.499, -13.786], [-1.655, 9.623, -13.274], [-0.242, 8.135, -13.138], [-3.026, 3.072, -13.173], [-0.324, 6.22, -12.842], [2.984, 4.931, -12.416], [1.539, 3.388, -12.098], [-4.597, 6.121, -12.069], [-0.218, 1.705, -11.998], [-1.478, 3.325, -11.932], [-4.527, 4.13, -11.907], [-2.986, 10.065, -11.801], [3.143, 6.346, -10.874], [-0.024, 6.107, -10.835], [-6.089, 6.513, -10.755], [-3.146, 6.31, -10.694], [1.547, 3.308, -10.184], [-0.024, 9.536, -10.167], [-2.99, 9.426, -10.088], [-1.607, 3.359, -10.079], [-1.471, 8.434, -9.993], [1.441, 8.45, -9.965], [-0.029, 2.35, -9.931], [-4.529, 8.505, -9.821], [-1.535, 6.54, -9.628], [1.48, 6.55, -9.636], [0.032, 0.392, -9.431], [-4.544, 6.646, -9.328], [1.562, 4.698, -8.968], [-1.565, 4.705, -8.872], [-4.601, 4.707, -8.846], [-2.999, 10.804, -8.846], [0.001, 6.715, -8.196], [3.04, 6.744, -8.187], [-3.025, 6.752, -8.09], [-6.087, 6.765, -8.087], [3.038, 4.854, -7.421], [-0.008, 4.878, -7.423], [-3.041, 4.851, -7.389], [-1.514, 10.952, -7.376], [-0.01, 2.952, -7.228], [-3.039, 2.923, -7.212], [-1.511, 9.041, -7.191], [-4.553, 9.074, -7.153], [0.007, 8.044, -6.837], [-1.521, 1.948, -6.821], [-3.032, 8.09, -6.773], [1.507, 2.002, -6.774], [-3.043, 11.329, -6.285], [-4.556, 5.202, -6.276], [1.516, 5.191, -6.307], [-1.515, 5.198, -6.285], [0.002, 7.608, -5.071], [-1.516, 1.485, -5.07], [-3.039, 7.601, -5.038], [-6.082, 7.613, -5.048], [-3.038, 10.878, -4.484], [-4.557, 4.751, -4.484], [1.519, 4.751, -4.484], [-1.519, 4.751, -4.484], [0.0, 3.757, -4.196], [-4.557, 9.885, -4.196], [-3.038, 3.757, -4.196], [-1.519, 9.885, -4.196], [0.0, 1.848, -3.866], [-4.557, 7.976, -3.866], [1.519, 7.976, -3.866], [-1.519, 7.976, -3.866], [-3.038, 12.213, -3.178], [-4.557, 6.085, -3.178], [1.519, 6.085, -3.178], [-1.519, 6.085, -3.178], [0.0, 8.141, -2.462], [-1.519, 2.013, -2.462], [-3.038, 8.141, -2.462], [-6.076, 8.141, -2.462], [0.0, 6.251, -1.775], [3.038, 6.251, -1.775], [-3.038, 6.251, -1.775], [-6.076, 6.251, -1.775], [0.0, 4.341, -1.445], [3.038, 4.341, -1.445], [-3.038, 4.341, -1.445], [-1.519, 10.469, -1.445], [0.0, 9.476, -1.156], [-1.519, 3.348, -1.156], [-3.038, 9.476, -1.156], [1.519, 3.348, -1.156], [0.0, 0.476, -0.616], [-4.557, 6.604, -0.616], [1.519, 6.604, -0.616], [-1.519, 6.604, -0.616], [0.0, 9.008, 0.616], [-1.519, 2.88, 0.616], [-3.038, 9.008, 0.616], [1.519, 2.88, 0.616], [0.0, 0.008, 1.156], [-4.557, 6.136, 1.156], [1.519, 6.136, 1.156], [-1.519, 6.136, 1.156], [0.0, 5.143, 1.445], [3.038, 5.143, 1.445], [-3.038, 5.143, 1.445], [-6.076, 5.143, 1.445], [0.0, 3.233, 1.775], [-4.557, 9.361, 1.775], [-3.038, 3.233, 1.775], [-1.519, 9.361, 1.775], [0.0, 1.343, 2.462], [-4.557, 7.471, 2.462], [1.519, 7.471, 2.462], [-1.519, 7.471, 2.462], [0.0, 9.527, 3.178], [-1.519, 3.399, 3.178], [-3.038, 9.527, 3.178], [1.519, 3.399, 3.178], [0.0, 7.636, 3.866], [-1.519, 1.509, 3.866], [-3.038, 7.636, 3.866], [-6.076, 7.636, 3.866], [0.0, 5.727, 4.196], [3.038, 5.727, 4.196], [-3.038, 5.727, 4.196], [-6.076, 5.727, 4.196], [-4.557, 4.734, 4.484], [-1.519, 4.734, 4.484], [-3.038, 10.861, 4.484], [1.519, 4.734, 4.484], [0.003, 1.884, 5.047], [-4.552, 7.996, 5.055], [1.517, 8.001, 5.055], [-1.525, 7.998, 5.053], [-4.555, 4.28, 6.28], [-1.516, 4.298, 6.289], [-3.039, 10.414, 6.282], [1.516, 4.296, 6.288], [0.006, 1.402, 6.789], [-4.544, 7.522, 6.799], [-1.529, 7.556, 6.806], [1.515, 7.546, 6.811], [3.04, 6.576, 7.18], [-6.07, 6.556, 7.184], [-0.013, 6.586, 7.219], [-3.031, 6.566, 7.266], [3.039, 4.672, 7.4], [-0.002, 4.671, 7.41], [-3.036, 4.62, 7.41], [-1.521, 10.753, 7.408], [-4.544, 8.873, 8.124], [-0.011, 2.735, 8.135], [-1.528, 8.858, 8.158], [-3.025, 2.727, 8.162], [-4.515, 4.796, 8.823], [1.486, 4.855, 8.833], [-3.054, 10.972, 8.834], [-1.524, 4.806, 8.871], [1.519, 2.91, 9.385], [0.02, 9.035, 9.523], [-1.471, 2.893, 9.568], [-3.105, 9.137, 9.562], [-6.037, 7.142, 9.95], [3.048, 7.121, 10.045], [-1.536, 6.178, 10.068], [0.013, 7.146, 10.126], [-4.563, 6.085, 10.115], [-7.565, 6.152, 10.151], [-3.08, 7.236, 10.232], [1.541, 6.095, 10.215], [-1.53, 9.504, 10.614], [-4.689, 9.524, 10.678], [-3.0, 3.168, 10.73], [0.082, 3.242, 10.743], [-4.352, 5.36, 11.847], [-1.624, 5.667, 11.885], [-2.912, 11.73, 11.927], [1.524, 5.626, 12.118], [1.504, 3.402, 12.148], [-1.516, 10.343, 12.37], [-2.627, 3.983, 12.45], [-3.226, 7.085, 12.705], [-5.006, 7.992, 12.971], [-1.403, 8.125, 13.038], [-0.153, 6.476, 13.083], [3.322, 6.032, 13.314], [-0.821, 2.43, 14.092], [-4.026, 9.619, 14.308], [-4.337, 4.95, 14.458], [-5.786, 7.394, 14.72], [-1.59, 4.981, 14.9], [-1.387, 8.776, 14.976], [1.272, 8.589, 15.491], [-2.473, 11.327, 15.8], [0.892, 3.78, 15.818], [-3.168, 7.032, 15.985], [0.009, 6.331, 16.514], [-0.873, 1.571, 16.557], [-4.171, 9.449, 16.879], [-4.447, 4.758, 16.933], [2.411, 5.74, 18.008], [-5.785, 7.336, 17.596], [-1.463, 8.84, 17.802], [-1.734, 4.294, 17.677], [-3.026, 6.819, 18.698], [1.275, 8.406, 18.608], [0.814, 3.717, 18.63], [-2.554, 11.36, 18.72], [-0.287, 6.346, 19.21], [-0.722, 1.717, 19.473], [-4.124, 9.403, 19.767], [-4.46, 4.696, 19.763], [-5.74, 7.347, 20.454], [-1.374, 8.663, 20.572], [-1.689, 4.388, 20.497], [2.298, 5.858, 20.819]]}, "structure_relaxed_in_r2scan": {"lattice_angstrom": [[4.557, 6.128, 0.0], [-7.596, 6.128, 0.0], [1.603, 0.813, 36.78]], "species": ["Pd", "Pd", "Pd", "Pd", "Pd", "Pd", "Sc", "Pd", "Pd", "Sc", "O", "Sc", "Sc", "Sc", "O", "Sc", "Sc", "O", "O", "O", "O", "O", "O", "O", "Ga", "Ga", "Ga", "Ga", "O", "O", "O", "O", "Ga", "Ga", "Ga", "Ga", "O", "O", "O", "O", "O", "O", "O", "O", "Ga", "Ga", "Ga", "Ga", "O", "O", "O", "O", "Ga", "Ga", "Ga", "Ga", "O", "O", "O", "O", "O", "O", "O", "O", "Ga", "Ga", "Ga", "Ga", "O", "O", "O", "O", "Ga", "Ga", "Ga", "Ga", "O", "O", "O", "O", "O", "O", "O", "O", "Ga", "Ga", "Ga", "Ga", "O", "O", "O", "O", "Ga", "Ga", "Ga", "Ga", "O", "O", "O", "O", "O", "O", "O", "O", "Ga", "Ga", "Ga", "Ga", "O", "O", "O", "O", "Ga", "Ga", "Ga", "Ga", "O", "O", "O", "O", "O", "O", "O", "O", "Ga", "Ga", "Ga", "Ga", "O", "O", "O", "O", "Ga", "Ga", "Ga", "Ga", "O", "O", "O", "O", "O", "O", "O", "O", "Ga", "Ga", "Ga", "Ga", "O", "O", "O", "O", "Ga", "Ga", "Ga", "Ga", "O", "O", "O", "O", "O", "O", "O", "O", "Ga", "Ga", "Ga", "Ga", "O", "O", "Ga", "O", "Ga", "Ga", "O", "Ga", "O", "O", "O", "O", "O", "O", "O", "O", "Sc", "Sc", "Sc", "Sc", "O", "O", "Sc", "Sc", "Pd", "Pd", "Pd", "Sc", "Pd", "Sc", "Pd", "Pd", "Pd", "Pd", "Sc", "Sc", "Sc", "Sc", "Pd", "Pd", "Pd", "Pd", "Sc", "Sc", "Sc", "Sc", "Pd", "Pd", "Pd", "Pd", "Sc", "Sc", "Sc", "Sc"], "cartesian_positions_angstrom": [[-0.192, 7.575, -15.589], [-4.796, 5.703, -15.301], [-0.715, 2.706, -15.301], [-3.89, 10.185, -15.222], [-1.949, 5.274, -14.799], [2.319, 6.647, -14.402], [1.917, 2.39, -14.245], [-7.044, 6.159, -13.802], [-3.169, 7.497, -13.804], [-1.659, 9.596, -13.254], [-0.223, 8.144, -13.023], [-3.023, 3.063, -13.227], [-0.302, 6.241, -12.879], [2.99, 4.91, -12.469], [1.534, 3.383, -12.076], [-4.592, 6.121, -12.103], [-0.231, 1.762, -12.047], [-1.53, 3.334, -11.905], [-4.5, 4.149, -11.869], [-2.945, 10.118, -11.754], [3.139, 6.326, -10.84], [-0.03, 6.108, -10.818], [-6.052, 6.508, -10.698], [-3.156, 6.325, -10.655], [1.539, 3.304, -10.187], [-0.019, 9.527, -10.177], [-2.994, 9.429, -10.085], [-1.612, 3.355, -10.072], [-1.472, 8.444, -9.925], [1.441, 8.448, -9.882], [-0.035, 2.347, -9.926], [-4.535, 8.533, -9.749], [-1.532, 6.539, -9.666], [1.483, 6.54, -9.679], [0.031, 0.381, -9.468], [-4.553, 6.647, -9.343], [1.55, 4.695, -8.941], [-1.568, 4.703, -8.847], [-4.596, 4.69, -8.814], [-3.001, 10.803, -8.809], [-0.004, 6.712, -8.17], [3.054, 6.737, -8.158], [-3.052, 6.747, -8.053], [-6.091, 6.759, -8.057], [3.038, 4.864, -7.433], [-0.01, 4.887, -7.437], [-3.048, 4.86, -7.402], [-1.516, 10.962, -7.387], [-0.012, 2.962, -7.168], [-3.04, 2.934, -7.13], [-1.514, 9.053, -7.113], [-4.558, 9.094, -7.071], [0.004, 8.042, -6.844], [-1.52, 1.942, -6.827], [-3.039, 8.09, -6.775], [1.507, 1.996, -6.78], [-3.043, 11.335, -6.26], [-4.561, 5.204, -6.252], [1.514, 5.199, -6.286], [-1.518, 5.2, -6.266], [0.002, 7.621, -5.046], [-1.514, 1.5, -5.044], [-3.04, 7.616, -5.012], [-6.082, 7.629, -5.023], [-3.038, 10.878, -4.484], [-4.557, 4.751, -4.484], [1.519, 4.751, -4.484], [-1.519, 4.751, -4.484], [0.0, 3.757, -4.196], [-4.557, 9.885, -4.196], [-3.038, 3.757, -4.196], [-1.519, 9.885, -4.196], [0.0, 1.848, -3.866], [-4.557, 7.976, -3.866], [1.519, 7.976, -3.866], [-1.519, 7.976, -3.866], [-3.038, 12.213, -3.178], [-4.557, 6.085, -3.178], [1.519, 6.085, -3.178], [-1.519, 6.085, -3.178], [0.0, 8.141, -2.462], [-1.519, 2.013, -2.462], [-3.038, 8.141, -2.462], [-6.076, 8.141, -2.462], [0.0, 6.251, -1.775], [3.038, 6.251, -1.775], [-3.038, 6.251, -1.775], [-6.076, 6.251, -1.775], [0.0, 4.341, -1.445], [3.038, 4.341, -1.445], [-3.038, 4.341, -1.445], [-1.519, 10.469, -1.445], [0.0, 9.476, -1.156], [-1.519, 3.348, -1.156], [-3.038, 9.476, -1.156], [1.519, 3.348, -1.156], [0.0, 0.476, -0.616], [-4.557, 6.604, -0.616], [1.519, 6.604, -0.616], [-1.519, 6.604, -0.616], [0.0, 9.008, 0.616], [-1.519, 2.88, 0.616], [-3.038, 9.008, 0.616], [1.519, 2.88, 0.616], [0.0, 0.008, 1.156], [-4.557, 6.136, 1.156], [1.519, 6.136, 1.156], [-1.519, 6.136, 1.156], [0.0, 5.143, 1.445], [3.038, 5.143, 1.445], [-3.038, 5.143, 1.445], [-6.076, 5.143, 1.445], [0.0, 3.233, 1.775], [-4.557, 9.361, 1.775], [-3.038, 3.233, 1.775], [-1.519, 9.361, 1.775], [0.0, 1.343, 2.462], [-4.557, 7.471, 2.462], [1.519, 7.471, 2.462], [-1.519, 7.471, 2.462], [0.0, 9.527, 3.178], [-1.519, 3.399, 3.178], [-3.038, 9.527, 3.178], [1.519, 3.399, 3.178], [0.0, 7.636, 3.866], [-1.519, 1.509, 3.866], [-3.038, 7.636, 3.866], [-6.076, 7.636, 3.866], [0.0, 5.727, 4.196], [3.038, 5.727, 4.196], [-3.038, 5.727, 4.196], [-6.076, 5.727, 4.196], [-4.557, 4.734, 4.484], [-1.519, 4.734, 4.484], [-3.038, 10.861, 4.484], [1.519, 4.734, 4.484], [0.003, 1.87, 5.024], [-4.553, 7.984, 5.031], [1.518, 7.989, 5.032], [-1.524, 7.986, 5.029], [-4.554, 4.276, 6.26], [-1.516, 4.294, 6.269], [-3.038, 10.412, 6.264], [1.516, 4.294, 6.268], [0.005, 1.407, 6.794], [-4.548, 7.526, 6.804], [-1.527, 7.562, 6.81], [1.516, 7.55, 6.817], [3.04, 6.565, 7.109], [-6.073, 6.544, 7.113], [-0.011, 6.574, 7.145], [-3.03, 6.558, 7.189], [3.039, 4.664, 7.419], [-0.001, 4.663, 7.426], [-3.035, 4.612, 7.424], [-1.519, 10.744, 7.428], [-4.554, 8.878, 8.099], [-0.004, 2.743, 8.107], [-1.52, 8.866, 8.133], [-3.028, 2.735, 8.137], [-4.519, 4.808, 8.797], [1.494, 4.864, 8.811], [-3.057, 10.97, 8.816], [-1.52, 4.815, 8.841], [1.521, 2.904, 9.402], [0.023, 9.046, 9.557], [-1.467, 2.901, 9.604], [-3.107, 9.138, 9.604], [-6.048, 7.125, 9.898], [3.045, 7.118, 9.975], [-1.54, 6.175, 10.081], [0.014, 7.144, 10.074], [-4.564, 6.088, 10.127], [-7.574, 6.148, 10.164], [-3.079, 7.233, 10.173], [1.542, 6.096, 10.228], [-1.523, 9.522, 10.606], [-4.692, 9.504, 10.66], [-2.995, 3.189, 10.713], [0.094, 3.25, 10.704], [-4.372, 5.366, 11.824], [-1.633, 5.648, 11.86], [-2.956, 11.717, 11.913], [1.525, 5.621, 12.085], [1.486, 3.396, 12.193], [-1.532, 10.342, 12.414], [-2.647, 3.967, 12.508], [-3.246, 7.075, 12.743], [-5.006, 8.007, 12.981], [-1.451, 8.131, 13.031], [-0.189, 6.481, 13.069], [3.301, 6.057, 13.327], [-0.769, 2.499, 14.063], [-4.013, 9.679, 14.274], [-4.334, 4.95, 14.424], [-5.794, 7.424, 14.737], [-1.552, 5.044, 14.873], [-1.382, 8.754, 14.98], [1.294, 8.579, 15.373], [-2.473, 11.374, 15.767], [0.911, 3.77, 15.799], [-3.184, 7.029, 15.938], [0.07, 6.317, 16.467], [-0.886, 1.568, 16.537], [-4.166, 9.458, 16.841], [-4.429, 4.741, 16.911], [2.416, 5.726, 17.97], [-5.755, 7.303, 17.605], [-1.468, 8.829, 17.78], [-1.708, 4.267, 17.609], [-3.063, 6.813, 18.668], [1.276, 8.388, 18.56], [0.835, 3.677, 18.617], [-2.562, 11.324, 18.702], [-0.26, 6.312, 19.141], [-0.732, 1.683, 19.434], [-4.129, 9.28, 19.7], [-4.468, 4.634, 19.724], [-5.814, 7.258, 20.502], [-1.343, 8.576, 20.526], [-1.717, 4.404, 20.424], [2.327, 5.807, 20.795]]}}, {"contact_face": "(210)", "contact_strains_percent": [4.4, -1.9], "area_angstrom2": 74.5, "formula": "Ga64O106Pd24Sc28", "electron_barrier_eV": -0.08, "hole_barrier_eV": 4.27, "interface_energy_J_per_m2": -2.9, "rough_electron_barriers_at_the_semiconductors_upper_and_lower_faces_from_the_field_in_its_middle_eV": [-0.18, 0.02], "k_mesh": [4, 4, 1], "largest_force_eV_per_angstrom": 0.05, "relaxation_settled": true, "thickest_mixed_layer_angstrom": 1.0, "contact_atoms": 52, "contact_atoms_over_3.6_angstrom_from_the_semiconductors": 27, "structure_from_the_learned_potential": {"lattice_angstrom": [[4.557, 6.128, 0.0], [-7.596, 6.128, 0.0], [0.949, 2.317, 37.036]], "species": ["Sc", "Sc", "Sc", "Pd", "Pd", "Pd", "Pd", "Pd", "Pd", "O", "Sc", "Sc", "Sc", "O", "Sc", "Sc", "Sc", "O", "O", "O", "O", "O", "O", "O", "O", "Ga", "Ga", "O", "Ga", "Ga", "O", "O", "O", "Ga", "Ga", "Ga", "Ga", "O", "O", "O", "O", "O", "O", "O", "O", "Ga", "Ga", "Ga", "Ga", "O", "O", "O", "O", "Ga", "Ga", "Ga", "Ga", "O", "O", "O", "O", "O", "O", "O", "O", "Ga", "Ga", "Ga", "Ga", "O", "O", "O", "O", "Ga", "Ga", "Ga", "Ga", "O", "O", "O", "O", "O", "O", "O", "O", "Ga", "Ga", "Ga", "Ga", "O", "O", "O", "O", "Ga", "Ga", "Ga", "Ga", "O", "O", "O", "O", "O", "O", "O", "O", "Ga", "Ga", "Ga", "Ga", "O", "O", "O", "O", "Ga", "Ga", "Ga", "Ga", "O", "O", "O", "O", "O", "O", "O", "O", "Ga", "Ga", "Ga", "Ga", "O", "O", "O", "O", "Ga", "Ga", "Ga", "Ga", "O", "O", "O", "O", "O", "O", "O", "O", "Ga", "Ga", "Ga", "Ga", "O", "O", "O", "O", "Ga", "Ga", "Ga", "Ga", "O", "O", "O", "O", "O", "O", "O", "O", "Ga", "Ga", "Ga", "Ga", "O", "Ga", "O", "O", "Ga", "Ga", "O", "O", "O", "Ga", "O", "O", "Sc", "O", "O", "Sc", "Sc", "Sc", "O", "Sc", "O", "Sc", "Sc", "Pd", "Pd", "Pd", "Pd", "Pd", "Pd", "Sc", "Sc", "Sc", "Pd", "Pd", "Pd", "Sc", "Sc", "Sc", "Pd", "Pd", "Pd", "Sc", "Sc", "Sc", "Pd", "Pd", "Pd", "Sc", "Sc", "Sc", "Pd", "Pd", "Pd"], "cartesian_positions_angstrom": [[-6.657, 5.009, -15.755], [-4.006, 3.312, -15.445], [-1.515, 1.031, -15.246], [-2.071, 8.46, -15.203], [3.046, 4.43, -14.995], [0.348, 6.902, -14.724], [-1.964, 5.421, -14.79], [-5.031, 6.346, -14.331], [1.002, 2.675, -14.564], [-1.002, 1.215, -13.308], [-4.466, 8.836, -12.858], [0.239, 4.917, -12.69], [-1.376, 8.45, -12.626], [-3.063, 7.404, -12.658], [-3.204, 5.333, -12.429], [-2.801, 12.105, -12.378], [1.949, 7.771, -12.191], [1.632, 3.723, -11.875], [-1.467, 4.031, -11.902], [-4.247, 3.448, -11.994], [-2.85, 10.009, -11.954], [0.514, 6.412, -11.27], [3.202, 6.392, -10.847], [-6.131, 6.283, -10.772], [-3.041, 5.929, -10.508], [1.618, 3.285, -10.102], [-1.381, 3.484, -10.133], [-1.452, 8.373, -10.194], [-2.957, 9.521, -10.148], [0.125, 9.443, -10.125], [-2.851, 2.338, -10.027], [-4.436, 8.409, -10.061], [0.056, 2.399, -9.84], [1.624, 6.502, -9.618], [-4.615, 6.501, -9.583], [0.021, 0.499, -9.481], [-1.647, 6.603, -9.373], [1.574, 4.698, -8.901], [-3.026, 10.809, -8.858], [-1.414, 4.735, -8.803], [-4.622, 4.614, -8.843], [0.028, 6.799, -8.304], [3.058, 6.739, -8.153], [-6.053, 6.742, -8.147], [-3.074, 6.736, -8.076], [3.048, 4.862, -7.411], [0.021, 4.846, -7.405], [-1.524, 10.949, -7.422], [-3.047, 4.852, -7.36], [-1.532, 9.007, -7.28], [-3.029, 2.931, -7.236], [-4.576, 9.071, -7.217], [0.01, 2.936, -7.142], [0.01, 8.073, -6.848], [-1.517, 1.95, -6.812], [-6.072, 8.068, -6.8], [-3.062, 8.108, -6.783], [-3.03, 11.306, -6.288], [-4.574, 5.174, -6.283], [1.52, 5.228, -6.3], [-1.506, 5.228, -6.277], [-0.0, 7.63, -5.091], [-1.521, 1.482, -5.064], [-3.044, 7.615, -5.053], [-6.07, 7.602, -5.051], [-3.038, 10.878, -4.484], [-4.557, 4.751, -4.484], [1.519, 4.751, -4.484], [-1.519, 4.751, -4.484], [0.0, 3.757, -4.196], [-4.557, 9.885, -4.196], [-3.038, 3.757, -4.196], [-1.519, 9.885, -4.196], [0.0, 1.848, -3.866], [-4.557, 7.976, -3.866], [1.519, 7.976, -3.866], [-1.519, 7.976, -3.866], [-3.038, 12.213, -3.178], [-4.557, 6.085, -3.178], [1.519, 6.085, -3.178], [-1.519, 6.085, -3.178], [0.0, 8.141, -2.462], [-1.519, 2.013, -2.462], [-3.038, 8.141, -2.462], [-6.076, 8.141, -2.462], [0.0, 6.251, -1.775], [3.038, 6.251, -1.775], [-3.038, 6.251, -1.775], [-6.076, 6.251, -1.775], [0.0, 4.341, -1.445], [3.038, 4.341, -1.445], [-3.038, 4.341, -1.445], [-1.519, 10.469, -1.445], [0.0, 9.476, -1.156], [-1.519, 3.348, -1.156], [-3.038, 9.476, -1.156], [1.519, 3.348, -1.156], [0.0, 0.476, -0.616], [-4.557, 6.604, -0.616], [1.519, 6.604, -0.616], [-1.519, 6.604, -0.616], [0.0, 9.008, 0.616], [-1.519, 2.88, 0.616], [-3.038, 9.008, 0.616], [1.519, 2.88, 0.616], [0.0, 0.008, 1.156], [-4.557, 6.136, 1.156], [1.519, 6.136, 1.156], [-1.519, 6.136, 1.156], [0.0, 5.143, 1.445], [3.038, 5.143, 1.445], [-3.038, 5.143, 1.445], [-6.076, 5.143, 1.445], [0.0, 3.233, 1.775], [-4.557, 9.361, 1.775], [-3.038, 3.233, 1.775], [-1.519, 9.361, 1.775], [0.0, 1.343, 2.462], [-4.557, 7.471, 2.462], [1.519, 7.471, 2.462], [-1.519, 7.471, 2.462], [0.0, 9.527, 3.178], [-1.519, 3.399, 3.178], [-3.038, 9.527, 3.178], [1.519, 3.399, 3.178], [0.0, 7.636, 3.866], [-1.519, 1.509, 3.866], [-3.038, 7.636, 3.866], [-6.076, 7.636, 3.866], [0.0, 5.727, 4.196], [3.038, 5.727, 4.196], [-3.038, 5.727, 4.196], [-6.076, 5.727, 4.196], [-4.557, 4.734, 4.484], [-1.519, 4.734, 4.484], [-3.038, 10.861, 4.484], [1.519, 4.734, 4.484], [0.005, 1.878, 5.057], [-4.549, 8.0, 5.083], [1.525, 7.994, 5.045], [-1.528, 8.002, 5.055], [-4.547, 4.269, 6.272], [-1.559, 4.279, 6.281], [-2.997, 10.474, 6.321], [1.487, 4.284, 6.271], [1.536, 7.502, 6.774], [-1.548, 7.493, 6.781], [0.026, 1.422, 6.81], [-4.539, 7.56, 6.846], [3.067, 6.557, 7.185], [-0.007, 6.574, 7.189], [-6.051, 6.608, 7.247], [-3.053, 6.578, 7.31], [3.022, 4.664, 7.33], [-0.047, 4.651, 7.407], [-1.437, 10.823, 7.469], [-3.06, 4.632, 7.463], [-1.603, 8.821, 8.135], [-4.519, 8.96, 8.147], [0.03, 2.749, 8.156], [-3.007, 2.562, 8.23], [-1.511, 4.785, 8.796], [1.551, 4.864, 8.789], [-4.478, 4.599, 8.806], [-2.835, 11.03, 8.968], [-0.084, 8.799, 9.304], [-3.062, 9.216, 9.425], [-1.484, 2.95, 9.522], [1.497, 3.044, 9.533], [3.164, 7.158, 10.024], [1.513, 6.226, 10.016], [-0.156, 7.033, 10.067], [-5.881, 7.367, 10.122], [-7.327, 6.273, 10.206], [-1.928, 6.003, 10.262], [-2.618, 7.804, 10.588], [-4.51, 9.614, 10.735], [0.004, 3.416, 10.734], [-3.914, 4.698, 10.849], [-0.801, 9.616, 10.943], [-2.745, 2.96, 11.024], [-4.428, 7.609, 11.528], [1.7, 5.81, 11.864], [-3.063, 12.218, 12.068], [-1.786, 1.618, 12.277], [-1.132, 8.121, 12.278], [0.058, 4.566, 12.349], [-1.364, 6.021, 12.366], [3.276, 4.519, 12.505], [-4.58, 5.795, 12.537], [-6.243, 6.332, 13.68], [-2.918, 5.384, 13.754], [1.628, 2.949, 13.907], [-3.342, 8.248, 13.907], [-1.021, 3.154, 14.394], [0.979, 8.23, 14.771], [-1.462, 10.22, 14.982], [3.393, 6.477, 15.059], [0.902, 5.522, 15.456], [-4.095, 9.886, 15.75], [-1.51, 7.681, 15.743], [-4.25, 6.662, 16.117], [-1.71, 4.972, 16.304], [0.818, 2.389, 16.374], [-4.181, 3.99, 16.925], [-1.811, 1.922, 17.106], [-6.808, 5.938, 17.095], [-2.25, 9.382, 17.846], [0.281, 7.166, 17.834], [2.706, 5.37, 17.898], [-2.396, 6.373, 18.469], [0.1, 4.269, 18.296], [-4.927, 8.34, 18.298], [-4.98, 5.576, 19.159], [-2.466, 3.622, 19.353], [-0.05, 1.52, 19.232], [-0.485, 8.946, 19.933], [1.898, 6.924, 20.41], [-3.282, 10.902, 20.216], [-3.123, 8.136, 20.276], [-0.585, 5.794, 20.421], [1.738, 3.76, 20.195]]}, "structure_relaxed_in_r2scan": {"lattice_angstrom": [[4.557, 6.128, 0.0], [-7.596, 6.128, 0.0], [0.807, 2.521, 36.992]], "species": ["Sc", "Sc", "Sc", "Pd", "Pd", "Pd", "Pd", "Pd", "Pd", "O", "Sc", "Sc", "Sc", "O", "Sc", "Sc", "Sc", "O", "O", "O", "O", "O", "O", "O", "O", "Ga", "Ga", "O", "Ga", "Ga", "O", "O", "O", "Ga", "Ga", "Ga", "Ga", "O", "O", "O", "O", "O", "O", "O", "O", "Ga", "Ga", "Ga", "Ga", "O", "O", "O", "O", "Ga", "Ga", "Ga", "Ga", "O", "O", "O", "O", "O", "O", "O", "O", "Ga", "Ga", "Ga", "Ga", "O", "O", "O", "O", "Ga", "Ga", "Ga", "Ga", "O", "O", "O", "O", "O", "O", "O", "O", "Ga", "Ga", "Ga", "Ga", "O", "O", "O", "O", "Ga", "Ga", "Ga", "Ga", "O", "O", "O", "O", "O", "O", "O", "O", "Ga", "Ga", "Ga", "Ga", "O", "O", "O", "O", "Ga", "Ga", "Ga", "Ga", "O", "O", "O", "O", "O", "O", "O", "O", "Ga", "Ga", "Ga", "Ga", "O", "O", "O", "O", "Ga", "Ga", "Ga", "Ga", "O", "O", "O", "O", "O", "O", "O", "O", "Ga", "Ga", "Ga", "Ga", "O", "O", "O", "O", "Ga", "Ga", "Ga", "Ga", "O", "O", "O", "O", "O", "O", "O", "O", "Ga", "Ga", "Ga", "Ga", "O", "Ga", "O", "O", "Ga", "Ga", "O", "O", "O", "Ga", "O", "O", "Sc", "O", "O", "Sc", "Sc", "Sc", "O", "Sc", "O", "Sc", "Sc", "Pd", "Pd", "Pd", "Pd", "Pd", "Pd", "Sc", "Sc", "Sc", "Pd", "Pd", "Pd", "Sc", "Sc", "Sc", "Pd", "Pd", "Pd", "Sc", "Sc", "Sc", "Pd", "Pd", "Pd", "Sc", "Sc", "Sc", "Pd", "Pd", "Pd"], "cartesian_positions_angstrom": [[-6.562, 4.783, -15.653], [-3.942, 2.985, -15.551], [-1.435, 0.832, -15.225], [-2.188, 8.113, -15.15], [3.092, 4.225, -15.082], [0.397, 6.76, -14.548], [-1.713, 4.935, -14.66], [-5.527, 6.752, -14.305], [0.565, 3.138, -14.701], [-1.021, 1.144, -13.302], [-4.568, 8.919, -12.856], [0.104, 4.939, -12.489], [-1.396, 8.677, -12.717], [-3.061, 7.57, -12.72], [-3.434, 5.588, -12.675], [-2.814, 12.116, -12.351], [2.118, 8.1, -12.289], [1.616, 3.818, -11.784], [-1.459, 3.773, -11.809], [-4.306, 3.624, -12.007], [-2.934, 10.077, -11.904], [0.045, 6.144, -10.769], [3.092, 6.459, -10.792], [-6.167, 6.284, -10.708], [-3.068, 5.935, -10.64], [1.589, 3.302, -10.044], [-1.436, 3.393, -10.008], [-1.456, 8.434, -10.188], [-2.979, 9.507, -10.129], [0.085, 9.533, -10.175], [-2.973, 2.318, -10.024], [-4.466, 8.419, -10.016], [0.055, 2.39, -9.711], [1.554, 6.506, -9.584], [-4.573, 6.516, -9.61], [-0.013, 0.49, -9.461], [-1.517, 6.513, -9.649], [1.586, 4.687, -8.808], [-3.046, 10.805, -8.822], [-1.477, 4.704, -8.749], [-4.6, 4.644, -8.822], [0.034, 6.763, -8.172], [3.057, 6.752, -8.095], [-6.057, 6.739, -8.099], [-3.029, 6.747, -8.151], [3.049, 4.86, -7.401], [0.014, 4.898, -7.391], [-1.512, 10.98, -7.42], [-3.026, 4.898, -7.406], [-1.518, 9.049, -7.185], [-3.022, 2.959, -7.161], [-4.554, 9.063, -7.14], [0.015, 2.976, -7.045], [0.015, 8.082, -6.84], [-1.508, 1.972, -6.796], [-6.072, 8.076, -6.796], [-3.035, 8.062, -6.826], [-3.025, 11.324, -6.26], [-4.551, 5.202, -6.263], [1.532, 5.236, -6.251], [-1.513, 5.255, -6.242], [0.004, 7.649, -5.049], [-1.52, 1.497, -5.026], [-3.038, 7.637, -5.038], [-6.073, 7.616, -5.022], [-3.038, 10.878, -4.484], [-4.557, 4.751, -4.484], [1.519, 4.751, -4.484], [-1.519, 4.751, -4.484], [0.0, 3.757, -4.196], [-4.557, 9.885, -4.196], [-3.038, 3.757, -4.196], [-1.519, 9.885, -4.196], [0.0, 1.848, -3.866], [-4.557, 7.976, -3.866], [1.519, 7.976, -3.866], [-1.519, 7.976, -3.866], [-3.038, 12.213, -3.178], [-4.557, 6.085, -3.178], [1.519, 6.085, -3.178], [-1.519, 6.085, -3.178], [0.0, 8.141, -2.462], [-1.519, 2.013, -2.462], [-3.038, 8.141, -2.462], [-6.076, 8.141, -2.462], [0.0, 6.251, -1.775], [3.038, 6.251, -1.775], [-3.038, 6.251, -1.775], [-6.076, 6.251, -1.775], [0.0, 4.341, -1.445], [3.038, 4.341, -1.445], [-3.038, 4.341, -1.445], [-1.519, 10.469, -1.445], [0.0, 9.476, -1.156], [-1.519, 3.348, -1.156], [-3.038, 9.476, -1.156], [1.519, 3.348, -1.156], [0.0, 0.476, -0.616], [-4.557, 6.604, -0.616], [1.519, 6.604, -0.616], [-1.519, 6.604, -0.616], [0.0, 9.008, 0.616], [-1.519, 2.88, 0.616], [-3.038, 9.008, 0.616], [1.519, 2.88, 0.616], [0.0, 0.008, 1.156], [-4.557, 6.136, 1.156], [1.519, 6.136, 1.156], [-1.519, 6.136, 1.156], [0.0, 5.143, 1.445], [3.038, 5.143, 1.445], [-3.038, 5.143, 1.445], [-6.076, 5.143, 1.445], [0.0, 3.233, 1.775], [-4.557, 9.361, 1.775], [-3.038, 3.233, 1.775], [-1.519, 9.361, 1.775], [0.0, 1.343, 2.462], [-4.557, 7.471, 2.462], [1.519, 7.471, 2.462], [-1.519, 7.471, 2.462], [0.0, 9.527, 3.178], [-1.519, 3.399, 3.178], [-3.038, 9.527, 3.178], [1.519, 3.399, 3.178], [0.0, 7.636, 3.866], [-1.519, 1.509, 3.866], [-3.038, 7.636, 3.866], [-6.076, 7.636, 3.866], [0.0, 5.727, 4.196], [3.038, 5.727, 4.196], [-3.038, 5.727, 4.196], [-6.076, 5.727, 4.196], [-4.557, 4.734, 4.484], [-1.519, 4.734, 4.484], [-3.038, 10.861, 4.484], [1.519, 4.734, 4.484], [0.006, 1.862, 5.029], [-4.548, 7.989, 5.051], [1.523, 7.98, 5.023], [-1.525, 7.979, 5.029], [-4.539, 4.239, 6.239], [-1.543, 4.26, 6.257], [-2.992, 10.45, 6.287], [1.511, 4.281, 6.253], [1.543, 7.498, 6.778], [-1.541, 7.49, 6.784], [0.036, 1.426, 6.807], [-4.535, 7.56, 6.843], [3.081, 6.552, 7.109], [0.001, 6.551, 7.113], [-6.044, 6.584, 7.166], [-3.049, 6.55, 7.213], [3.046, 4.661, 7.354], [-0.031, 4.636, 7.424], [-1.43, 10.801, 7.462], [-3.05, 4.606, 7.465], [-1.588, 8.808, 8.118], [-4.501, 8.942, 8.122], [0.046, 2.749, 8.121], [-3.004, 2.576, 8.196], [-1.524, 4.776, 8.773], [1.58, 4.872, 8.753], [-4.495, 4.608, 8.752], [-2.868, 11.018, 8.896], [-0.068, 8.783, 9.319], [-3.055, 9.215, 9.446], [-1.461, 2.926, 9.562], [1.519, 3.04, 9.533], [3.176, 7.148, 10.001], [1.547, 6.205, 10.034], [-0.125, 7.005, 10.019], [-5.902, 7.355, 10.09], [-7.343, 6.247, 10.196], [-1.95, 5.99, 10.282], [-2.65, 7.763, 10.537], [-4.514, 9.589, 10.707], [0.028, 3.499, 10.643], [-3.947, 4.688, 10.857], [-0.83, 9.579, 10.898], [-2.792, 2.984, 10.971], [-4.455, 7.59, 11.531], [1.698, 5.766, 11.844], [-2.847, 11.871, 11.957], [-2.214, 1.696, 12.539], [-1.128, 8.082, 12.324], [0.047, 4.501, 12.346], [-1.412, 5.959, 12.242], [3.262, 4.517, 12.542], [-4.519, 5.732, 12.494], [-6.267, 6.239, 13.607], [-2.892, 5.362, 13.778], [1.602, 2.841, 13.881], [-3.361, 8.23, 13.874], [-1.033, 3.177, 14.415], [0.818, 8.268, 14.685], [-1.549, 10.217, 15.034], [3.383, 6.349, 14.989], [0.838, 5.526, 15.418], [-4.214, 9.788, 15.776], [-1.575, 7.673, 15.75], [-4.303, 6.684, 16.093], [-1.789, 5.016, 16.34], [0.849, 2.396, 16.405], [-4.239, 4.018, 16.997], [-1.824, 1.986, 16.918], [-6.854, 5.954, 17.041], [-2.296, 9.343, 17.927], [0.247, 7.261, 17.768], [2.645, 5.448, 17.82], [-2.484, 6.456, 18.478], [0.08, 4.28, 18.24], [-4.964, 8.334, 18.412], [-5.068, 5.517, 19.238], [-2.53, 3.615, 19.309], [-0.064, 1.559, 19.193], [-0.551, 8.88, 20.025], [1.914, 6.98, 20.123], [-3.284, 10.971, 20.047], [-3.154, 8.2, 20.617], [-0.651, 5.778, 20.268], [1.736, 3.858, 20.249]]}}, {"contact_face": "(111)", "contact_strains_percent": [5.1, -5.7], "area_angstrom2": 74.5, "formula": "Ga64O106Pd24Sc28", "electron_barrier_eV": -0.01, "hole_barrier_eV": 4.2, "interface_energy_J_per_m2": -3.0, "rough_electron_barriers_at_the_semiconductors_upper_and_lower_faces_from_the_field_in_its_middle_eV": [-0.15, 0.12], "k_mesh": [4, 4, 1], "largest_force_eV_per_angstrom": 0.059, "relaxation_settled": true, "thickest_mixed_layer_angstrom": 1.0, "contact_atoms": 52, "contact_atoms_over_3.6_angstrom_from_the_semiconductors": 27, "structure_from_the_learned_potential": {"lattice_angstrom": [[4.557, 6.128, 0.0], [-7.596, 6.128, 0.0], [5.318, -0.145, 37.104]], "species": ["Pd", "Pd", "Pd", "Pd", "Pd", "Sc", "Sc", "Pd", "Pd", "Sc", "Pd", "O", "O", "Sc", "Sc", "O", "Sc", "Sc", "Sc", "O", "O", "O", "O", "O", "O", "Ga", "Ga", "O", "O", "Ga", "O", "Ga", "O", "Ga", "Ga", "Ga", "Ga", "O", "O", "O", "O", "O", "O", "O", "O", "Ga", "Ga", "Ga", "Ga", "O", "O", "O", "O", "Ga", "Ga", "Ga", "Ga", "O", "O", "O", "O", "O", "O", "O", "O", "Ga", "Ga", "Ga", "Ga", "O", "O", "O", "O", "Ga", "Ga", "Ga", "Ga", "O", "O", "O", "O", "O", "O", "O", "O", "Ga", "Ga", "Ga", "Ga", "O", "O", "O", "O", "Ga", "Ga", "Ga", "Ga", "O", "O", "O", "O", "O", "O", "O", "O", "Ga", "Ga", "Ga", "Ga", "O", "O", "O", "O", "Ga", "Ga", "Ga", "Ga", "O", "O", "O", "O", "O", "O", "O", "O", "Ga", "Ga", "Ga", "Ga", "O", "O", "O", "O", "Ga", "Ga", "Ga", "Ga", "O", "O", "O", "O", "O", "O", "O", "O", "Ga", "Ga", "Ga", "Ga", "O", "O", "O", "O", "Ga", "Ga", "Ga", "Ga", "O", "O", "O", "O", "O", "O", "O", "O", "Ga", "Ga", "Ga", "Ga", "O", "O", "O", "Ga", "Ga", "Ga", "O", "Ga", "O", "O", "O", "O", "O", "O", "O", "Sc", "O", "Sc", "Sc", "Sc", "Sc", "O", "Sc", "Pd", "Pd", "Pd", "Sc", "Sc", "Pd", "Pd", "Pd", "Pd", "Pd", "Sc", "Sc", "Sc", "Sc", "Pd", "Pd", "Pd", "Pd", "Sc", "Sc", "Sc", "Sc", "Pd", "Pd", "Pd", "Pd", "Sc", "Sc", "Sc", "Sc"], "cartesian_positions_angstrom": [[-5.995, 6.732, -15.722], [1.992, 5.37, -15.817], [-2.19, 3.628, -15.795], [-1.886, 7.875, -14.728], [-4.942, 4.064, -14.962], [-0.54, 5.516, -14.627], [-0.94, 1.064, -14.655], [1.068, 3.246, -14.322], [1.03, 7.869, -14.059], [-4.14, 8.517, -13.322], [-1.456, 3.478, -13.128], [-0.37, 0.12, -12.985], [-4.971, 6.788, -12.833], [-1.787, 11.142, -12.7], [-3.357, 5.334, -12.547], [-2.8, 9.47, -11.999], [-0.819, 8.026, -12.169], [1.895, 5.704, -12.194], [0.696, 1.688, -12.051], [-4.693, 3.934, -11.75], [1.861, 3.64, -11.844], [0.194, 6.474, -11.015], [-6.24, 6.193, -10.745], [-2.973, 6.257, -10.802], [2.963, 6.214, -10.626], [-1.456, 3.479, -10.624], [-2.976, 9.382, -10.129], [0.09, 2.317, -10.117], [-1.374, 8.397, -10.011], [0.151, 9.521, -9.967], [-4.506, 8.402, -9.858], [1.622, 3.381, -9.982], [-2.886, 2.444, -9.879], [-4.591, 6.532, -9.612], [-0.05, 0.374, -9.449], [-1.49, 6.476, -9.53], [1.542, 6.715, -9.449], [-1.387, 4.66, -9.002], [-3.039, 10.73, -8.865], [-4.55, 4.755, -8.805], [1.524, 4.735, -8.802], [0.026, 6.782, -8.185], [-6.099, 6.728, -8.148], [-2.986, 6.726, -8.164], [3.064, 6.748, -8.088], [0.001, 4.824, -7.463], [-3.032, 4.885, -7.39], [-1.525, 10.986, -7.388], [3.021, 4.841, -7.366], [0.025, 2.914, -7.233], [-1.51, 9.058, -7.221], [-4.563, 9.043, -7.166], [-3.05, 2.963, -7.175], [-3.03, 8.066, -6.824], [-6.075, 8.049, -6.799], [-1.513, 2.0, -6.805], [0.002, 8.084, -6.797], [-3.041, 11.321, -6.28], [-4.56, 5.227, -6.27], [1.495, 5.205, -6.276], [-1.497, 5.182, -6.306], [-0.004, 7.607, -5.055], [-1.52, 1.502, -5.06], [-3.032, 7.612, -5.064], [-6.08, 7.598, -5.048], [-3.038, 10.878, -4.484], [-4.557, 4.751, -4.484], [1.519, 4.751, -4.484], [-1.519, 4.751, -4.484], [0.0, 3.757, -4.196], [-4.557, 9.885, -4.196], [-3.038, 3.757, -4.196], [-1.519, 9.885, -4.196], [0.0, 1.848, -3.866], [-4.557, 7.976, -3.866], [1.519, 7.976, -3.866], [-1.519, 7.976, -3.866], [-3.038, 12.213, -3.178], [-4.557, 6.085, -3.178], [1.519, 6.085, -3.178], [-1.519, 6.085, -3.178], [0.0, 8.141, -2.462], [-1.519, 2.013, -2.462], [-3.038, 8.141, -2.462], [-6.076, 8.141, -2.462], [0.0, 6.251, -1.775], [3.038, 6.251, -1.775], [-3.038, 6.251, -1.775], [-6.076, 6.251, -1.775], [0.0, 4.341, -1.445], [3.038, 4.341, -1.445], [-3.038, 4.341, -1.445], [-1.519, 10.469, -1.445], [0.0, 9.476, -1.156], [-1.519, 3.348, -1.156], [-3.038, 9.476, -1.156], [1.519, 3.348, -1.156], [0.0, 0.476, -0.616], [-4.557, 6.604, -0.616], [1.519, 6.604, -0.616], [-1.519, 6.604, -0.616], [0.0, 9.008, 0.616], [-1.519, 2.88, 0.616], [-3.038, 9.008, 0.616], [1.519, 2.88, 0.616], [0.0, 0.008, 1.156], [-4.557, 6.136, 1.156], [1.519, 6.136, 1.156], [-1.519, 6.136, 1.156], [0.0, 5.143, 1.445], [3.038, 5.143, 1.445], [-3.038, 5.143, 1.445], [-6.076, 5.143, 1.445], [0.0, 3.233, 1.775], [-4.557, 9.361, 1.775], [-3.038, 3.233, 1.775], [-1.519, 9.361, 1.775], [0.0, 1.343, 2.462], [-4.557, 7.471, 2.462], [1.519, 7.471, 2.462], [-1.519, 7.471, 2.462], [0.0, 9.527, 3.178], [-1.519, 3.399, 3.178], [-3.038, 9.527, 3.178], [1.519, 3.399, 3.178], [0.0, 7.636, 3.866], [-1.519, 1.509, 3.866], [-3.038, 7.636, 3.866], [-6.076, 7.636, 3.866], [0.0, 5.727, 4.196], [3.038, 5.727, 4.196], [-3.038, 5.727, 4.196], [-6.076, 5.727, 4.196], [-4.557, 4.734, 4.484], [-1.519, 4.734, 4.484], [-3.038, 10.861, 4.484], [1.519, 4.734, 4.484], [-0.004, 1.86, 5.07], [-4.555, 8.011, 5.079], [1.526, 8.003, 5.055], [-1.521, 8.015, 5.055], [-4.56, 4.296, 6.289], [-1.537, 4.28, 6.275], [-3.034, 10.445, 6.324], [1.53, 4.263, 6.289], [-1.514, 7.527, 6.789], [1.531, 7.5, 6.783], [-0.006, 1.37, 6.805], [-4.547, 7.566, 6.834], [0.004, 6.522, 7.119], [-3.034, 6.577, 7.234], [-6.06, 6.576, 7.221], [3.033, 6.531, 7.254], [-0.012, 4.613, 7.362], [-3.045, 4.657, 7.391], [-1.496, 10.79, 7.429], [3.032, 4.61, 7.43], [-1.512, 8.87, 8.134], [-3.01, 2.737, 8.1], [-0.016, 2.739, 8.119], [-4.521, 8.874, 8.244], [-1.511, 4.797, 8.833], [-4.525, 4.788, 8.867], [1.582, 4.707, 8.898], [-2.953, 10.965, 8.991], [0.074, 8.94, 9.397], [-2.982, 9.098, 9.51], [-1.545, 2.958, 9.485], [1.386, 2.901, 9.538], [0.126, 7.048, 9.732], [-6.01, 7.207, 9.955], [-2.973, 7.146, 10.042], [-1.398, 6.096, 10.115], [-4.528, 6.14, 10.123], [1.612, 6.084, 10.113], [3.074, 7.193, 10.021], [-7.524, 6.202, 10.244], [-1.271, 9.116, 10.768], [-3.012, 3.206, 10.778], [-0.101, 3.138, 10.782], [-4.045, 9.282, 11.141], [1.731, 5.454, 11.812], [-1.414, 6.165, 11.941], [-4.726, 5.643, 11.899], [-2.543, 8.007, 12.06], [4.419, 6.25, 12.138], [0.138, 9.792, 12.149], [-1.088, 2.075, 12.297], [-4.322, 10.564, 12.728], [0.206, 5.768, 13.085], [-2.129, 10.035, 13.106], [-6.075, 6.02, 13.431], [0.652, 3.244, 14.139], [0.953, 8.185, 14.185], [-3.498, 6.786, 14.267], [-1.819, 9.048, 14.836], [-2.185, 4.275, 14.833], [2.114, 5.729, 15.098], [-0.852, 6.47, 15.821], [-4.492, 9.247, 15.678], [-1.1, 1.892, 15.894], [-4.789, 4.755, 15.878], [0.571, 4.103, 16.589], [0.84, 8.337, 16.817], [-3.428, 6.956, 16.76], [-3.12, 11.602, 16.555], [-2.19, 4.354, 17.674], [-1.883, 9.033, 17.641], [-6.092, 7.479, 17.66], [1.978, 6.041, 18.04], [-4.523, 9.566, 18.527], [-1.045, 1.943, 18.622], [-0.825, 6.417, 18.759], [-4.834, 4.949, 18.618], [0.448, 4.018, 19.378], [0.841, 8.524, 19.548], [-3.472, 7.122, 19.569], [-2.991, 11.607, 19.498], [-1.831, 9.086, 20.383], [-6.148, 7.617, 20.492], [1.952, 6.021, 20.864], [-2.083, 4.154, 20.876]]}, "structure_relaxed_in_r2scan": {"lattice_angstrom": [[4.557, 6.128, 0.0], [-7.596, 6.128, 0.0], [5.061, -0.069, 36.991]], "species": ["Pd", "Pd", "Pd", "Pd", "Pd", "Sc", "Sc", "Pd", "Pd", "Sc", "Pd", "O", "O", "Sc", "Sc", "O", "Sc", "Sc", "Sc", "O", "O", "O", "O", "O", "O", "Ga", "Ga", "O", "O", "Ga", "O", "Ga", "O", "Ga", "Ga", "Ga", "Ga", "O", "O", "O", "O", "O", "O", "O", "O", "Ga", "Ga", "Ga", "Ga", "O", "O", "O", "O", "Ga", "Ga", "Ga", "Ga", "O", "O", "O", "O", "O", "O", "O", "O", "Ga", "Ga", "Ga", "Ga", "O", "O", "O", "O", "Ga", "Ga", "Ga", "Ga", "O", "O", "O", "O", "O", "O", "O", "O", "Ga", "Ga", "Ga", "Ga", "O", "O", "O", "O", "Ga", "Ga", "Ga", "Ga", "O", "O", "O", "O", "O", "O", "O", "O", "Ga", "Ga", "Ga", "Ga", "O", "O", "O", "O", "Ga", "Ga", "Ga", "Ga", "O", "O", "O", "O", "O", "O", "O", "O", "Ga", "Ga", "Ga", "Ga", "O", "O", "O", "O", "Ga", "Ga", "Ga", "Ga", "O", "O", "O", "O", "O", "O", "O", "O", "Ga", "Ga", "Ga", "Ga", "O", "O", "O", "O", "Ga", "Ga", "Ga", "Ga", "O", "O", "O", "O", "O", "O", "O", "O", "Ga", "Ga", "Ga", "Ga", "O", "O", "O", "Ga", "Ga", "Ga", "O", "Ga", "O", "O", "O", "O", "O", "O", "O", "Sc", "O", "Sc", "Sc", "Sc", "Sc", "O", "Sc", "Pd", "Pd", "Pd", "Sc", "Sc", "Pd", "Pd", "Pd", "Pd", "Pd", "Sc", "Sc", "Sc", "Sc", "Pd", "Pd", "Pd", "Pd", "Sc", "Sc", "Sc", "Sc", "Pd", "Pd", "Pd", "Pd", "Sc", "Sc", "Sc", "Sc"], "cartesian_positions_angstrom": [[-5.72, 6.675, -15.706], [2.269, 5.299, -15.73], [-1.927, 3.526, -15.798], [-1.688, 7.712, -14.615], [-4.742, 3.927, -14.898], [-0.33, 5.406, -14.512], [-0.67, 1.09, -14.708], [1.192, 3.236, -14.248], [1.334, 7.662, -14.032], [-3.951, 8.434, -13.589], [-1.491, 3.453, -13.062], [-0.149, 0.245, -12.978], [-4.849, 6.831, -12.778], [-1.655, 11.139, -12.781], [-3.249, 5.374, -12.542], [-3.229, 9.909, -12.078], [-0.369, 7.928, -12.194], [2.649, 5.34, -12.386], [0.964, 1.7, -12.015], [-4.709, 3.944, -11.763], [1.656, 3.68, -11.726], [-0.04, 6.458, -10.784], [-6.216, 6.188, -10.693], [-3.083, 6.166, -10.697], [2.923, 6.172, -10.619], [-1.544, 3.462, -10.583], [-3.115, 9.469, -10.244], [0.004, 2.277, -10.068], [-1.545, 8.482, -10.111], [-0.013, 9.56, -9.968], [-4.596, 8.439, -9.84], [1.487, 3.397, -9.914], [-3.051, 2.431, -9.914], [-4.622, 6.552, -9.587], [-0.098, 0.383, -9.47], [-1.555, 6.501, -9.57], [1.44, 6.677, -9.539], [-1.495, 4.666, -8.876], [-3.097, 10.747, -8.848], [-4.604, 4.75, -8.746], [1.465, 4.753, -8.745], [-0.025, 6.793, -8.125], [-6.136, 6.742, -8.101], [-3.032, 6.759, -8.128], [3.022, 6.758, -8.084], [-0.042, 4.88, -7.437], [-3.022, 4.888, -7.432], [-1.539, 11.009, -7.384], [3.001, 4.875, -7.388], [0.002, 2.951, -7.144], [-1.529, 9.084, -7.153], [-4.587, 9.079, -7.092], [-3.059, 2.975, -7.103], [-3.053, 8.091, -6.828], [-6.095, 8.07, -6.792], [-1.531, 1.993, -6.818], [-0.012, 8.097, -6.796], [-3.059, 11.336, -6.256], [-4.56, 5.231, -6.246], [1.487, 5.233, -6.242], [-1.526, 5.223, -6.255], [-0.005, 7.634, -5.025], [-1.52, 1.518, -5.036], [-3.038, 7.645, -5.038], [-6.082, 7.617, -5.018], [-3.038, 10.878, -4.484], [-4.557, 4.751, -4.484], [1.519, 4.751, -4.484], [-1.519, 4.751, -4.484], [0.0, 3.757, -4.196], [-4.557, 9.885, -4.196], [-3.038, 3.757, -4.196], [-1.519, 9.885, -4.196], [0.0, 1.848, -3.866], [-4.557, 7.976, -3.866], [1.519, 7.976, -3.866], [-1.519, 7.976, -3.866], [-3.038, 12.213, -3.178], [-4.557, 6.085, -3.178], [1.519, 6.085, -3.178], [-1.519, 6.085, -3.178], [0.0, 8.141, -2.462], [-1.519, 2.013, -2.462], [-3.038, 8.141, -2.462], [-6.076, 8.141, -2.462], [0.0, 6.251, -1.775], [3.038, 6.251, -1.775], [-3.038, 6.251, -1.775], [-6.076, 6.251, -1.775], [0.0, 4.341, -1.445], [3.038, 4.341, -1.445], [-3.038, 4.341, -1.445], [-1.519, 10.469, -1.445], [0.0, 9.476, -1.156], [-1.519, 3.348, -1.156], [-3.038, 9.476, -1.156], [1.519, 3.348, -1.156], [0.0, 0.476, -0.616], [-4.557, 6.604, -0.616], [1.519, 6.604, -0.616], [-1.519, 6.604, -0.616], [0.0, 9.008, 0.616], [-1.519, 2.88, 0.616], [-3.038, 9.008, 0.616], [1.519, 2.88, 0.616], [0.0, 0.008, 1.156], [-4.557, 6.136, 1.156], [1.519, 6.136, 1.156], [-1.519, 6.136, 1.156], [0.0, 5.143, 1.445], [3.038, 5.143, 1.445], [-3.038, 5.143, 1.445], [-6.076, 5.143, 1.445], [0.0, 3.233, 1.775], [-4.557, 9.361, 1.775], [-3.038, 3.233, 1.775], [-1.519, 9.361, 1.775], [0.0, 1.343, 2.462], [-4.557, 7.471, 2.462], [1.519, 7.471, 2.462], [-1.519, 7.471, 2.462], [0.0, 9.527, 3.178], [-1.519, 3.399, 3.178], [-3.038, 9.527, 3.178], [1.519, 3.399, 3.178], [0.0, 7.636, 3.866], [-1.519, 1.509, 3.866], [-3.038, 7.636, 3.866], [-6.076, 7.636, 3.866], [0.0, 5.727, 4.196], [3.038, 5.727, 4.196], [-3.038, 5.727, 4.196], [-6.076, 5.727, 4.196], [-4.557, 4.734, 4.484], [-1.519, 4.734, 4.484], [-3.038, 10.861, 4.484], [1.519, 4.734, 4.484], [-0.008, 1.834, 5.042], [-4.55, 7.994, 5.037], [1.522, 7.973, 5.03], [-1.516, 7.987, 5.028], [-4.56, 4.289, 6.253], [-1.536, 4.282, 6.247], [-3.018, 10.464, 6.287], [1.53, 4.236, 6.269], [-1.498, 7.493, 6.788], [1.525, 7.472, 6.789], [-0.02, 1.393, 6.833], [-4.535, 7.575, 6.828], [0.01, 6.466, 7.073], [-3.029, 6.546, 7.154], [-6.057, 6.588, 7.14], [3.028, 6.485, 7.184], [-0.003, 4.532, 7.408], [-3.042, 4.629, 7.385], [-1.494, 10.808, 7.413], [3.03, 4.57, 7.437], [-1.485, 8.867, 8.072], [-3.048, 2.729, 8.048], [-0.134, 2.736, 8.087], [-4.377, 8.896, 8.126], [-1.535, 4.787, 8.824], [-4.557, 4.815, 8.801], [1.574, 4.636, 8.942], [-2.93, 10.995, 8.97], [0.053, 8.937, 9.367], [-2.971, 9.102, 9.457], [-1.527, 2.934, 9.5], [1.57, 3.048, 10.102], [0.083, 7.041, 9.699], [-6.027, 7.283, 9.892], [-3.015, 7.148, 10.008], [-1.443, 6.096, 10.093], [-4.58, 6.16, 10.075], [1.578, 6.1, 10.1], [3.034, 7.181, 9.963], [-7.534, 6.269, 10.21], [-1.372, 9.103, 10.693], [-3.106, 3.242, 10.668], [-0.155, 3.111, 10.873], [-4.282, 9.312, 10.97], [1.658, 5.36, 11.756], [-1.441, 6.15, 11.91], [-4.789, 5.632, 11.825], [-2.577, 7.937, 12.054], [4.406, 6.233, 12.093], [0.068, 9.769, 12.107], [-1.04, 2.042, 12.482], [-4.331, 10.582, 12.758], [0.191, 5.795, 13.091], [-2.212, 9.964, 13.026], [-6.07, 6.03, 13.41], [0.776, 3.187, 14.065], [0.981, 8.19, 14.088], [-3.527, 6.798, 14.219], [-1.832, 9.039, 14.785], [-2.244, 4.298, 14.817], [2.155, 5.721, 15.014], [-0.877, 6.485, 15.782], [-4.494, 9.224, 15.612], [-1.097, 1.895, 15.782], [-4.82, 4.755, 15.795], [0.538, 4.095, 16.498], [0.855, 8.336, 16.76], [-3.459, 6.958, 16.714], [-3.121, 11.608, 16.504], [-2.185, 4.354, 17.628], [-1.885, 9.047, 17.569], [-6.108, 7.452, 17.59], [1.966, 6.04, 17.96], [-4.54, 9.571, 18.436], [-1.052, 1.92, 18.567], [-0.828, 6.457, 18.664], [-4.823, 4.945, 18.557], [0.418, 4.032, 19.262], [0.906, 8.487, 19.577], [-3.507, 7.153, 19.475], [-2.985, 11.589, 19.433], [-1.775, 9.102, 20.29], [-6.204, 7.636, 20.424], [1.938, 5.931, 20.781], [-2.028, 4.211, 20.74]]}}, {"contact_face": "(210)", "contact_strains_percent": [4.4, -1.9], "area_angstrom2": 74.5, "formula": "Ga65O106Pd24Sc28", "electron_barrier_eV": -0.1, "hole_barrier_eV": 4.28, "interface_energy_J_per_m2": -2.47, "k_mesh": [4, 4, 1], "largest_force_eV_per_angstrom": 0.094, "relaxation_settled": true, "thickest_mixed_layer_angstrom": 1.0, "contact_atoms": 52, "contact_atoms_over_3.6_angstrom_from_the_semiconductors": 27, "structure_from_the_learned_potential": {"lattice_angstrom": [[4.557, 6.128, 0.0], [-7.596, 6.128, 0.0], [3.849, 1.047, 37.322]], "species": ["Sc", "Sc", "Sc", "Pd", "Pd", "Pd", "Pd", "Sc", "Pd", "Pd", "Sc", "O", "O", "Sc", "Sc", "Sc", "Sc", "O", "Ga", "O", "O", "O", "O", "O", "O", "Ga", "Ga", "Ga", "O", "Ga", "O", "O", "O", "Ga", "Ga", "Ga", "Ga", "O", "O", "O", "O", "O", "O", "O", "O", "Ga", "Ga", "Ga", "Ga", "O", "O", "O", "O", "Ga", "Ga", "Ga", "Ga", "O", "O", "O", "O", "O", "O", "O", "O", "Ga", "Ga", "Ga", "Ga", "O", "O", "O", "O", "Ga", "Ga", "Ga", "Ga", "O", "O", "O", "O", "O", "O", "O", "O", "Ga", "Ga", "Ga", "Ga", "O", "O", "O", "O", "Ga", "Ga", "Ga", "Ga", "O", "O", "O", "O", "O", "O", "O", "O", "Ga", "Ga", "Ga", "Ga", "O", "O", "O", "O", "Ga", "Ga", "Ga", "Ga", "O", "O", "O", "O", "O", "O", "O", "O", "Ga", "Ga", "Ga", "Ga", "O", "O", "O", "O", "Ga", "Ga", "Ga", "Ga", "O", "O", "O", "O", "O", "O", "O", "O", "Ga", "Ga", "Ga", "Ga", "O", "O", "O", "O", "Ga", "Ga", "Ga", "Ga", "O", "O", "O", "O", "O", "O", "O", "O", "Ga", "Ga", "Ga", "Ga", "O", "O", "O", "O", "Ga", "Ga", "Ga", "Ga", "O", "O", "O", "O", "Sc", "O", "O", "O", "O", "Sc", "Sc", "Sc", "Sc", "O", "Sc", "Pd", "Pd", "Pd", "Sc", "Pd", "Pd", "Pd", "Sc", "Sc", "Sc", "Pd", "Pd", "Pd", "Sc", "Sc", "Sc", "Pd", "Pd", "Pd", "Sc", "Sc", "Sc", "Pd", "Pd", "Pd", "Sc", "Sc", "Sc", "Pd", "Pd", "Pd"], "cartesian_positions_angstrom": [[-7.287, 6.077, -15.819], [-4.744, 4.061, -15.823], [-2.331, 1.894, -15.854], [-4.71, 6.748, -15.127], [0.213, 2.649, -15.105], [-2.206, 4.666, -15.007], [0.467, 5.682, -14.938], [-1.981, 7.641, -14.085], [-2.077, 10.502, -14.0], [3.045, 6.237, -13.99], [-4.927, 9.463, -13.73], [-3.889, 7.743, -13.22], [-0.339, 7.304, -12.998], [1.092, 8.734, -12.788], [-0.19, 5.135, -12.508], [-4.569, 6.03, -12.206], [-0.098, 1.84, -12.18], [1.288, 3.546, -12.054], [-3.408, 11.319, -12.012], [-1.502, 3.446, -11.978], [-4.504, 4.0, -11.83], [-6.375, 6.486, -11.254], [3.148, 6.416, -10.757], [-3.21, 6.218, -10.696], [-0.033, 5.914, -10.671], [-3.082, 9.537, -10.353], [1.548, 3.374, -10.175], [-0.144, 9.498, -10.092], [1.376, 8.404, -10.127], [-1.645, 3.331, -10.095], [-1.609, 8.416, -9.999], [-0.028, 2.376, -9.977], [-4.572, 8.453, -9.958], [-1.565, 6.518, -9.628], [1.495, 6.513, -9.604], [-0.034, 0.456, -9.408], [-4.454, 6.674, -9.295], [1.59, 4.679, -8.882], [-4.645, 4.718, -8.84], [-1.632, 4.658, -8.847], [-3.006, 10.824, -8.838], [-6.077, 6.807, -8.207], [-0.013, 6.709, -8.183], [3.01, 6.772, -8.143], [-3.0, 6.735, -8.068], [3.055, 4.839, -7.43], [-1.538, 10.936, -7.42], [-0.001, 4.866, -7.418], [-3.046, 4.83, -7.372], [-3.061, 2.907, -7.233], [-0.013, 2.94, -7.221], [-4.547, 9.047, -7.181], [-1.498, 9.034, -7.175], [0.001, 8.021, -6.824], [-1.532, 1.964, -6.8], [1.51, 1.99, -6.797], [-3.021, 8.1, -6.772], [-3.034, 11.338, -6.283], [-4.576, 5.206, -6.285], [1.526, 5.181, -6.296], [-1.514, 5.182, -6.279], [0.004, 7.598, -5.059], [-1.521, 1.493, -5.056], [-3.038, 7.6, -5.038], [-6.082, 7.613, -5.062], [-3.038, 10.878, -4.484], [-4.557, 4.751, -4.484], [1.519, 4.751, -4.484], [-1.519, 4.751, -4.484], [0.0, 3.757, -4.196], [-4.557, 9.885, -4.196], [-3.038, 3.757, -4.196], [-1.519, 9.885, -4.196], [0.0, 1.848, -3.866], [-4.557, 7.976, -3.866], [1.519, 7.976, -3.866], [-1.519, 7.976, -3.866], [-3.038, 12.213, -3.178], [-4.557, 6.085, -3.178], [1.519, 6.085, -3.178], [-1.519, 6.085, -3.178], [0.0, 8.141, -2.462], [-1.519, 2.013, -2.462], [-3.038, 8.141, -2.462], [-6.076, 8.141, -2.462], [0.0, 6.251, -1.775], [3.038, 6.251, -1.775], [-3.038, 6.251, -1.775], [-6.076, 6.251, -1.775], [0.0, 4.341, -1.445], [3.038, 4.341, -1.445], [-3.038, 4.341, -1.445], [-1.519, 10.469, -1.445], [0.0, 9.476, -1.156], [-1.519, 3.348, -1.156], [-3.038, 9.476, -1.156], [1.519, 3.348, -1.156], [0.0, 0.476, -0.616], [-4.557, 6.604, -0.616], [1.519, 6.604, -0.616], [-1.519, 6.604, -0.616], [0.0, 9.008, 0.616], [-1.519, 2.88, 0.616], [-3.038, 9.008, 0.616], [1.519, 2.88, 0.616], [0.0, 0.008, 1.156], [-4.557, 6.136, 1.156], [1.519, 6.136, 1.156], [-1.519, 6.136, 1.156], [0.0, 5.143, 1.445], [3.038, 5.143, 1.445], [-3.038, 5.143, 1.445], [-6.076, 5.143, 1.445], [0.0, 3.233, 1.775], [-4.557, 9.361, 1.775], [-3.038, 3.233, 1.775], [-1.519, 9.361, 1.775], [0.0, 1.343, 2.462], [-4.557, 7.471, 2.462], [1.519, 7.471, 2.462], [-1.519, 7.471, 2.462], [0.0, 9.527, 3.178], [-1.519, 3.399, 3.178], [-3.038, 9.527, 3.178], [1.519, 3.399, 3.178], [0.0, 7.636, 3.866], [-1.519, 1.509, 3.866], [-3.038, 7.636, 3.866], [-6.076, 7.636, 3.866], [0.0, 5.727, 4.196], [3.038, 5.727, 4.196], [-3.038, 5.727, 4.196], [-6.076, 5.727, 4.196], [-4.557, 4.734, 4.484], [-1.519, 4.734, 4.484], [-3.038, 10.861, 4.484], [1.519, 4.734, 4.484], [0.002, 1.875, 5.053], [-4.56, 7.975, 5.076], [1.518, 8.017, 5.055], [-1.513, 8.004, 5.067], [-4.537, 4.327, 6.315], [-1.533, 4.332, 6.322], [-3.036, 10.372, 6.265], [1.498, 4.266, 6.27], [0.009, 1.353, 6.775], [1.516, 7.525, 6.788], [-4.556, 7.516, 6.828], [-1.507, 7.575, 6.826], [3.03, 6.519, 7.138], [-0.001, 6.575, 7.235], [-6.076, 6.525, 7.239], [-3.014, 6.595, 7.257], [3.028, 4.589, 7.357], [-0.006, 4.654, 7.402], [-1.524, 10.725, 7.39], [-3.034, 4.689, 7.466], [-0.008, 2.709, 8.104], [-3.034, 2.747, 8.136], [-4.588, 8.862, 8.152], [-1.468, 8.896, 8.177], [-3.045, 10.879, 8.785], [1.44, 4.781, 8.803], [-4.43, 4.858, 8.973], [-1.493, 4.792, 9.019], [-1.503, 2.751, 9.347], [1.514, 2.943, 9.48], [0.038, 9.108, 9.566], [-3.05, 9.118, 9.643], [3.034, 7.031, 9.807], [-6.124, 7.153, 10.033], [-3.062, 7.259, 10.049], [0.022, 7.221, 10.062], [-3.065, 12.163, 10.054], [1.487, 6.082, 10.076], [-1.531, 6.273, 10.167], [-4.547, 6.181, 10.269], [-1.428, 9.566, 10.716], [-4.666, 9.505, 10.726], [0.014, 3.001, 10.797], [-2.926, 3.008, 10.824], [-1.479, 3.866, 11.858], [-2.949, 11.771, 11.888], [1.527, 5.752, 11.885], [-1.672, 5.876, 12.03], [-4.792, 6.216, 12.151], [0.987, 1.481, 12.233], [2.955, 4.377, 12.549], [-1.499, 10.283, 12.58], [1.177, 7.612, 12.681], [-3.024, 9.022, 12.933], [-3.11, 7.032, 13.209], [-1.069, 2.334, 13.933], [-3.496, 3.996, 13.962], [1.577, 3.042, 14.448], [-0.42, 5.057, 14.395], [-0.602, 7.884, 14.969], [1.98, 6.084, 15.114], [-3.3, 10.148, 15.137], [0.015, 0.594, 15.652], [-5.164, 4.662, 15.835], [-2.734, 2.578, 15.958], [-5.047, 7.43, 16.472], [-0.188, 3.442, 16.641], [-2.496, 5.732, 16.081], [2.511, 4.24, 17.078], [0.006, 6.331, 17.242], [-2.506, 8.327, 17.028], [-2.44, 11.13, 17.943], [2.719, 6.99, 17.974], [0.027, 9.144, 18.047], [0.752, 1.744, 18.6], [-1.873, 3.972, 18.628], [-4.245, 5.91, 18.574], [-4.226, 8.812, 19.292], [0.857, 4.628, 19.31], [-1.646, 6.865, 19.383], [3.474, 5.472, 20.195], [0.992, 7.501, 20.2], [-1.621, 9.591, 20.193], [-5.878, 6.175, 20.635], [-1.09, 2.473, 20.604], [-3.595, 4.147, 20.876]]}, "structure_relaxed_in_r2scan": {"lattice_angstrom": [[4.557, 6.128, 0.0], [-7.596, 6.128, 0.0], [3.812, 0.962, 37.314]], "species": ["Sc", "Sc", "Sc", "Pd", "Pd", "Pd", "Pd", "Sc", "Pd", "Pd", "Sc", "O", "O", "Sc", "Sc", "Sc", "Sc", "O", "Ga", "O", "O", "O", "O", "O", "O", "Ga", "Ga", "Ga", "O", "Ga", "O", "O", "O", "Ga", "Ga", "Ga", "Ga", "O", "O", "O", "O", "O", "O", "O", "O", "Ga", "Ga", "Ga", "Ga", "O", "O", "O", "O", "Ga", "Ga", "Ga", "Ga", "O", "O", "O", "O", "O", "O", "O", "O", "Ga", "Ga", "Ga", "Ga", "O", "O", "O", "O", "Ga", "Ga", "Ga", "Ga", "O", "O", "O", "O", "O", "O", "O", "O", "Ga", "Ga", "Ga", "Ga", "O", "O", "O", "O", "Ga", "Ga", "Ga", "Ga", "O", "O", "O", "O", "O", "O", "O", "O", "Ga", "Ga", "Ga", "Ga", "O", "O", "O", "O", "Ga", "Ga", "Ga", "Ga", "O", "O", "O", "O", "O", "O", "O", "O", "Ga", "Ga", "Ga", "Ga", "O", "O", "O", "O", "Ga", "Ga", "Ga", "Ga", "O", "O", "O", "O", "O", "O", "O", "O", "Ga", "Ga", "Ga", "Ga", "O", "O", "O", "O", "Ga", "Ga", "Ga", "Ga", "O", "O", "O", "O", "O", "O", "O", "O", "Ga", "Ga", "Ga", "Ga", "O", "O", "O", "O", "Ga", "Ga", "Ga", "Ga", "O", "O", "O", "O", "Sc", "O", "O", "O", "O", "Sc", "Sc", "Sc", "Sc", "O", "Sc", "Pd", "Pd", "Pd", "Sc", "Pd", "Pd", "Pd", "Sc", "Sc", "Sc", "Pd", "Pd", "Pd", "Sc", "Sc", "Sc", "Pd", "Pd", "Pd", "Sc", "Sc", "Sc", "Pd", "Pd", "Pd", "Sc", "Sc", "Sc", "Pd", "Pd", "Pd"], "cartesian_positions_angstrom": [[-7.34, 6.06, -15.782], [-4.738, 4.085, -15.816], [-2.301, 1.906, -15.814], [-4.81, 6.738, -15.095], [0.27, 2.591, -15.06], [-2.197, 4.691, -15.027], [0.49, 5.695, -14.915], [-2.054, 7.65, -14.066], [-2.108, 10.483, -14.014], [3.033, 6.262, -13.894], [-4.991, 9.432, -13.715], [-3.912, 7.768, -13.149], [-0.471, 7.336, -12.912], [0.987, 8.736, -12.929], [-0.247, 5.193, -12.544], [-4.592, 6.016, -12.223], [-0.151, 1.866, -12.222], [1.292, 3.57, -12.038], [-3.337, 11.267, -12.01], [-1.518, 3.462, -11.962], [-4.466, 4.004, -11.785], [-6.331, 6.472, -11.114], [3.153, 6.381, -10.734], [-3.202, 6.229, -10.681], [-0.026, 5.921, -10.656], [-3.071, 9.534, -10.307], [1.538, 3.377, -10.188], [-0.114, 9.48, -10.09], [1.4, 8.4, -9.995], [-1.644, 3.335, -10.107], [-1.597, 8.423, -9.925], [-0.031, 2.383, -9.96], [-4.574, 8.481, -9.881], [-1.56, 6.522, -9.658], [1.513, 6.506, -9.637], [-0.002, 0.462, -9.441], [-4.468, 6.669, -9.328], [1.582, 4.677, -8.859], [-4.631, 4.707, -8.808], [-1.619, 4.658, -8.829], [-3.002, 10.831, -8.776], [-6.068, 6.8, -8.166], [-0.013, 6.707, -8.149], [3.039, 6.766, -8.111], [-3.031, 6.738, -8.05], [3.061, 4.865, -7.435], [-1.535, 10.949, -7.417], [0.0, 4.876, -7.437], [-3.049, 4.842, -7.391], [-3.058, 2.924, -7.14], [-0.007, 2.955, -7.159], [-4.543, 9.076, -7.098], [-1.499, 9.048, -7.096], [0.002, 8.02, -6.825], [-1.526, 1.962, -6.804], [1.518, 1.993, -6.803], [-3.025, 8.096, -6.779], [-3.028, 11.359, -6.248], [-4.573, 5.214, -6.26], [1.524, 5.192, -6.275], [-1.517, 5.188, -6.264], [0.003, 7.612, -5.032], [-1.518, 1.509, -5.031], [-3.038, 7.616, -5.015], [-6.08, 7.635, -5.038], [-3.038, 10.878, -4.484], [-4.557, 4.751, -4.484], [1.519, 4.751, -4.484], [-1.519, 4.751, -4.484], [0.0, 3.757, -4.196], [-4.557, 9.885, -4.196], [-3.038, 3.757, -4.196], [-1.519, 9.885, -4.196], [0.0, 1.848, -3.866], [-4.557, 7.976, -3.866], [1.519, 7.976, -3.866], [-1.519, 7.976, -3.866], [-3.038, 12.213, -3.178], [-4.557, 6.085, -3.178], [1.519, 6.085, -3.178], [-1.519, 6.085, -3.178], [0.0, 8.141, -2.462], [-1.519, 2.013, -2.462], [-3.038, 8.141, -2.462], [-6.076, 8.141, -2.462], [0.0, 6.251, -1.775], [3.038, 6.251, -1.775], [-3.038, 6.251, -1.775], [-6.076, 6.251, -1.775], [0.0, 4.341, -1.445], [3.038, 4.341, -1.445], [-3.038, 4.341, -1.445], [-1.519, 10.469, -1.445], [0.0, 9.476, -1.156], [-1.519, 3.348, -1.156], [-3.038, 9.476, -1.156], [1.519, 3.348, -1.156], [0.0, 0.476, -0.616], [-4.557, 6.604, -0.616], [1.519, 6.604, -0.616], [-1.519, 6.604, -0.616], [0.0, 9.008, 0.616], [-1.519, 2.88, 0.616], [-3.038, 9.008, 0.616], [1.519, 2.88, 0.616], [0.0, 0.008, 1.156], [-4.557, 6.136, 1.156], [1.519, 6.136, 1.156], [-1.519, 6.136, 1.156], [0.0, 5.143, 1.445], [3.038, 5.143, 1.445], [-3.038, 5.143, 1.445], [-6.076, 5.143, 1.445], [0.0, 3.233, 1.775], [-4.557, 9.361, 1.775], [-3.038, 3.233, 1.775], [-1.519, 9.361, 1.775], [0.0, 1.343, 2.462], [-4.557, 7.471, 2.462], [1.519, 7.471, 2.462], [-1.519, 7.471, 2.462], [0.0, 9.527, 3.178], [-1.519, 3.399, 3.178], [-3.038, 9.527, 3.178], [1.519, 3.399, 3.178], [0.0, 7.636, 3.866], [-1.519, 1.509, 3.866], [-3.038, 7.636, 3.866], [-6.076, 7.636, 3.866], [0.0, 5.727, 4.196], [3.038, 5.727, 4.196], [-3.038, 5.727, 4.196], [-6.076, 5.727, 4.196], [-4.557, 4.734, 4.484], [-1.519, 4.734, 4.484], [-3.038, 10.861, 4.484], [1.519, 4.734, 4.484], [0.002, 1.86, 5.024], [-4.564, 7.977, 5.04], [1.52, 8.007, 5.019], [-1.515, 8.003, 5.027], [-4.539, 4.328, 6.287], [-1.527, 4.315, 6.277], [-3.034, 10.385, 6.252], [1.499, 4.274, 6.25], [0.002, 1.383, 6.787], [1.522, 7.552, 6.789], [-4.564, 7.546, 6.829], [-1.509, 7.596, 6.817], [3.03, 6.526, 7.069], [0.002, 6.582, 7.129], [-6.079, 6.54, 7.182], [-3.022, 6.597, 7.136], [3.025, 4.6, 7.378], [-0.013, 4.668, 7.405], [-1.514, 10.739, 7.413], [-3.026, 4.698, 7.455], [-0.011, 2.741, 8.079], [-3.022, 2.773, 8.095], [-4.612, 8.885, 8.126], [-1.462, 8.911, 8.137], [-3.043, 10.901, 8.779], [1.456, 4.815, 8.785], [-4.478, 4.881, 8.925], [-1.502, 4.855, 8.879], [-1.498, 2.817, 9.371], [1.502, 2.978, 9.524], [0.051, 9.123, 9.58], [-3.049, 9.133, 9.666], [3.043, 7.072, 9.757], [-6.136, 7.192, 10.055], [-3.08, 7.261, 9.902], [0.016, 7.222, 9.964], [-3.07, 12.198, 10.056], [1.498, 6.135, 10.066], [-1.545, 6.292, 10.115], [-4.55, 6.207, 10.258], [-1.438, 9.53, 10.694], [-4.647, 9.505, 10.714], [-0.037, 3.11, 10.73], [-2.917, 3.116, 10.73], [-1.507, 3.893, 11.907], [-2.933, 11.707, 11.847], [1.591, 5.728, 11.837], [-1.74, 5.888, 11.926], [-4.772, 6.197, 12.128], [1.044, 1.338, 12.35], [2.991, 4.336, 12.567], [-1.487, 10.219, 12.585], [1.224, 7.411, 12.909], [-3.006, 8.966, 12.907], [-3.074, 6.984, 13.261], [-1.029, 2.32, 13.95], [-3.515, 3.899, 13.925], [1.63, 2.968, 14.473], [-0.359, 4.871, 14.666], [-0.596, 7.831, 15.021], [2.027, 6.068, 15.138], [-3.253, 10.195, 15.156], [0.041, 0.594, 15.681], [-5.148, 4.685, 15.804], [-2.738, 2.577, 15.976], [-5.054, 7.45, 16.548], [-0.148, 3.285, 16.761], [-2.56, 5.831, 15.944], [2.504, 4.199, 17.089], [-0.015, 6.295, 17.329], [-2.512, 8.31, 17.052], [-2.436, 11.072, 17.947], [2.709, 6.958, 18.001], [0.036, 9.094, 18.059], [0.753, 1.654, 18.692], [-1.88, 3.882, 18.68], [-4.27, 5.844, 18.577], [-4.24, 8.751, 19.315], [0.867, 4.536, 19.354], [-1.712, 6.789, 19.407], [3.451, 5.393, 20.206], [0.959, 7.421, 20.228], [-1.648, 9.487, 20.192], [-5.913, 5.993, 20.696], [-1.137, 2.423, 20.693], [-3.63, 4.066, 20.852]]}}], "notes_on_the_results": {"notes": ["in cells 1, 2, 3 and 4 one or more of the contact's atoms have at least four O neighbours, as in their oxide, which the mixed layer's thickness can miss; the barrier is that of this reacted interface", "in cells 1, 2, 3 and 4 the two interfaces together hold much more O than the semiconductor's formula gives, as the search could add and remove atoms; a real contact with less O to draw on could have another barrier", "at electron barriers under 0.31 eV the Fermi level is inside r²SCAN's own conduction band, whose electrons may hold the barrier up", "a negative interface energy may mean that the two crystals gain by reacting, or may come from where a free chemical potential was put in its range. The barrier is that of the arrangements found, and another search could give a different one", "the search could add or remove atoms at the chemical potentials given, as if from a reservoir, and the interface energy includes what that gained; had the two crystals been their only source, with pure elements left over, the same cells would give −0.70 J/m², or less if those elements reacted in turn", "the valence edge is the highest level on the k-mesh, without spin–orbit coupling, so the gap and the hole barrier may be a little over this method's converged values"]}, "run_times": ["structure search with the learned potential PET-MAD, 5 runs (176 to 223 atoms): 542 to 1,360 s each on 16 vCPUs (AMD EPYC, Intel Xeon).", "r²SCAN relaxation, 4 runs (222 to 223 atoms): 341 to 1,189 s each on 16 vCPUs (AMD EPYC, Intel Xeon).", "r²SCAN single point (222 atoms): 393 s on 60 vCPUs (AMD EPYC).", "r²SCAN single point, 3 runs (222 to 223 atoms): 174 to 198 s each on 60 vCPUs (AMD EPYC)."]}